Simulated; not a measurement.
{"step": "H in the O vacancy → the vacancy + H on a nearby anion, in a cell of charge +1", "site": "a vacancy of O", "place": "1.1 Å into the amorphous Al₂O₃ from interface 2, the N face, (000-1), of Al₀.₂₅Ga₀.₇₅N under Al₂O₃", "stack": "Al₂O₃ on Al₀.₂₅Ga₀.₇₅N(0001)", "series": ["the reactions of one O vacancy (at O187, a vacancy of O) in a stack of Al₂O₃ on Al₀.₂₅Ga₀.₇₅N(0001), by the reagent", "the step H in the O vacancy → the vacancy + H on a nearby anion, in a cell of charge +1, at the O vacancy of amorphous Al₂O₃ in a stack of Al₂O₃ on Al₀.₂₅Ga₀.₇₅N(0001), by its depth at interface 2, the N face, (000-1), of Al₀.₂₅Ga₀.₇₅N under Al₂O₃", "H in the O vacancy → the vacancy + H on a nearby anion, in a cell of charge +1, at the vacancy that O187 leaves in a stack of Al₂O₃ on Al₀.₂₅Ga₀.₇₅N(0001), and in stacks of the same bonding, by the channel's share of Al"], "model": "The clean cell has 285 atoms and is 11.5 × 11.5 Å in the plane. It repeats 13 Å of Al₀.₂₅Ga₀.₇₅N and 11 Å of amorphous Al₂O₃, with no vacuum. The cell is a periodic stack of 13 Å of Al₀.₂₅Ga₀.₇₅N(0001), at GaN's r²SCAN lattice in the plane, and 11 Å of amorphous Al₂O₃, of about 3.2 g/cm³. The alloy's Al atoms lie at random, while its band edges are those of an ordered crystal. The channel's two faces have 12 N–Al, 10 Ga–O, 4 Al–O, 3 N–H and 1 Ga–H bonds. The film has just enough oxygen to close every shell. The learned potentials NEP89 and PET-MAD melted the film and cooled it over about 110 ps, with restraints that kept the faces' chosen bonds, the layers and a small dipole, and hindered its crystallising. It was chosen from several such quenches for a clean gap and a weak field in the channel, in r²SCAN, as Al₂O₃ on GaN(0001), whose elements were then changed. r²SCAN made and undid 24 defects in it, to let it settle, and relaxed its atoms and its period. A real interface has many local structures, and this is only one model. The disorder of so small a cell leaves a built-in field of about 0.6 V/nm in the film, in HSE06, which shifts its levels with depth. The Al₂O₃ has partly ordered, following the crystal, with its O in five planes, so it is no true glass, though its band edges are taken as the glass's.", "method": "Plane-wave PAW DFT in our DFT code, with waves that fade out about a cutoff of 510 eV and end at 561, the one k-point (¼, ¼, ¼) and 0.01 eV of Gaussian smearing. A model of springs sketched routes for this step, with its possible partners and the sides from which they meet. A learned potential followed those, and proposed 4 routes. The meta-GGA r²SCAN took a single point at each one's top, and relaxed the ends of each, with all atoms free in a fixed lattice. It ran a climbing-image nudged elastic band of five inner images on 1 of them. The screened hybrid HSE06 then relaxed that route's ends and band again. The values in the double range-separated hybrid HISS are single points on HSE06's structures. A charge's periodic images are removed by this study's own solution of Komsa and Pasquarello's model for layered dielectrics. A band edge is the bulk's in the same functional, lined up by the potential in its layer. Every functional's start, top and end were solved with a search for lower electronic states. This is one step at one site of one model, and another mechanism can be lower. The energies have no vibrations, tunnelling or temperature.", "known_errors": "Against 10 measured activation energies of H₂'s reaction with dangling bonds and of the H's loss, with zero-point terms, HSE06 was 0.35 eV off on average (16% of their size). That missed our marks, but beat predicting no change between like cases. The others' mean misses were: HISS 0.36 eV (17%), r²SCAN 0.39 eV (18%). At the Si and Ge of a channel, its barriers counted from H₂ in the gas were on average 0.33 eV too low (21%), and its energies to free an H atom 0.48 eV too high (18%). Some of the measured barriers count from H₂ dissolved in the oxide, which could move that first error by 0.1 eV (6%) either way. Those are all in Si, SiGe, SiC or SiO₂, and no other material's, passivant's or step's energy was checked. In 162 cases drawn at random, a wider search from another seed found a top over 0.1 eV lower in r²SCAN for 11, by up to 1.05 eV (65% of its barrier). In 124 cases, VASP's r²SCAN barrier on the same structures differed by 0.01 eV on average (0.9%).", "notes": ["In r²SCAN another route's end, with the products placed otherwise, lies 0.05 eV under this one's, so the barrier from there is that much higher."], "conventions": "The reaction energy is the end's less the start's. Each is this route's own local minimum, with the reactants or the products side by side, and their lowest form can lie well under it. Atoms keep their numbers in the clean stack, but for added ones and the site's own H, which follow those, and z runs across the layers. Each near atom is given in one periodic image, so a bond may cross the cell's edge. An IAO charge is an atom's charge in our DFT code's intrinsic atomic orbitals. This thin cell's gap is wider than the bulk's, so it can hold a carrier on atoms that it would leave in a thick layer.", "bonds_in_HSE06": {"broken": ["N11–Al251", "Al183–H286", "Al208–H286"], "formed": ["N11–H286", "Al183–Al208"]}, "barrier_eV": {"HSE06": 2.16, "HISS": 2.41, "r²SCAN": 2.19}, "reverse_barrier_eV": {"HSE06": 0.88, "HISS": 1.12, "r²SCAN": 0.72}, "reaction_energy_eV": {"HSE06": 1.28, "HISS": 1.3, "r²SCAN": 1.47}, "agreement_of_the_functionals": {"spread_of_the_barrier": "0.25 eV, or 12% of HSE06's barrier", "all_give_the_reaction_energy_one_sign": true}, "paths": {"HSE06": {"distance_along_it_angstrom": [0.0, 0.58, 1.07, 1.62, 2.09, 2.48, 2.97], "uncorrected_energy_eV": [0.0, 0.26, 1.08, 2.16, 1.67, 1.39, 1.27], "lengths_angstrom": {"N11–Al251": [2.07, 2.14, 2.23, 2.29, 2.53, 2.84, 3.09], "N11–H286": [2.94, 2.5, 2.03, 1.39, 1.07, 1.04, 1.02], "Al183–Al208": [3.18, 3.1, 3.03, 2.92, 2.82, 2.79, 2.75], "Al183–H286": [1.8, 1.83, 1.98, 2.27, 2.55, 2.74, 2.96], "Al208–H286": [1.68, 1.76, 1.94, 2.25, 2.56, 2.76, 3.01], "Al251–H286": [2.81, 2.5, 2.26, 2.12, 2.15, 2.21, 2.27]}}, "r²SCAN": {"distance_along_it_angstrom": [0.0, 0.57, 1.11, 1.65, 2.07, 2.54, 2.92], "uncorrected_energy_eV": [0.0, 0.26, 1.21, 2.18, 1.83, 1.53, 1.46], "lengths_angstrom": {"N11–Al251": [2.07, 2.13, 2.24, 2.3, 2.52, 2.88, 3.07], "N11–H286": [2.93, 2.49, 1.99, 1.38, 1.08, 1.04, 1.02], "Al183–Al208": [3.17, 3.1, 3.01, 2.91, 2.82, 2.78, 2.75], "Al183–H286": [1.79, 1.83, 2.0, 2.28, 2.54, 2.77, 2.94], "Al208–H286": [1.68, 1.75, 1.97, 2.27, 2.55, 2.8, 2.99], "Al251–H286": [2.81, 2.49, 2.22, 2.09, 2.13, 2.21, 2.26]}}}, "hydrogen's_vibrations_in_r²SCAN": {"moving_atoms_with_all_others_held": ["H286"], "harmonic_modes_per_cm": {"start": [790, 1004, 1695], "top": ["1276i", 1027, 1189], "end": [850, 933, 3262]}, "zero_point_energy_to_add_eV": {"barrier": {"H": -0.079, "D": -0.056}, "reverse_barrier": {"H": -0.175, "D": -0.124}, "reaction_energy": {"H": 0.096, "D": 0.068}}}, "rates": {"about": "Estimates as (kT/h) exp(−barrier/kT), with any zero-point term above, and with no entropy or tunnelling. They are for atoms that already lie as at that end, so the supply of a reactant isn't in them. A barrier under 0.15 eV has none, nor has a path with no top between its ends, or an end that is held or that lies over a dip. The isotope ratio is from the harmonic partition functions of the modes above. An error of 0.1 eV is a factor of 18 at 125 °C, and of 6 at 400 °C.", "forward at 125 °C": {"log10_per_second": {"HSE06": -13.4, "HISS": -16.6, "r²SCAN": -13.8}, "spread_in_decades": 3.2, "rate_over_that_with_D_for_every_moving_H": 2.1}, "forward at 400 °C": {"log10_per_second": {"HSE06": -2.4, "HISS": -4.3, "r²SCAN": -2.7}, "spread_in_decades": 1.9, "rate_over_that_with_D_for_every_moving_H": 1.7}, "reverse at 125 °C": {"log10_per_second": {"HSE06": 4.0, "HISS": 1.0, "r²SCAN": 6.0}, "spread_in_decades": 5.0, "rate_over_that_with_D_for_every_moving_H": 4.7}, "reverse at 400 °C": {"log10_per_second": {"HSE06": 7.9, "HISS": 6.1, "r²SCAN": 9.1}, "spread_in_decades": 3.0, "rate_over_that_with_D_for_every_moving_H": 2.6}}, "electrons_in_HSE06": {"gap of Al₀.₂₅Ga₀.₇₅N, eV": 3.71, "start": {"iao_charges": {"H286": -0.23, "Al208": 1.17, "Al183": 1.2, "Al251": 1.25, "N11": -0.86}, "localised orbitals over the valence edge of Al₀.₂₅Ga₀.₇₅N": [{"eV": 4.97, "spin": "both", "filling": 0.0, "largest_shares": {"H286": 0.12, "Al183": 0.12, "Al208": 0.06, "O270": 0.03}}]}, "top": {"iao_charges": {"H286": 0.13, "Al208": 0.94, "Al183": 0.99, "Al251": 1.26, "N11": -0.84}, "localised orbitals over the valence edge of Al₀.₂₅Ga₀.₇₅N": [{"eV": 0.56, "spin": "both", "filling": 1.0, "largest_shares": {"H286": 0.19, "Al208": 0.15, "N11": 0.15, "Al183": 0.11}}, {"eV": 4.13, "spin": "both", "filling": 0.0, "largest_shares": {"Al208": 0.09, "H286": 0.06, "N11": 0.04, "Ga25": 0.04}}]}, "end": {"iao_charges": {"H286": 0.26, "Al208": 0.81, "Al183": 0.89, "Al251": 1.31, "N11": -0.8}, "localised orbitals over the valence edge of Al₀.₂₅Ga₀.₇₅N": [{"eV": 0.94, "spin": "both", "filling": 1.0, "largest_shares": {"Al208": 0.29, "Al183": 0.23, "N12": 0.07, "H286": 0.07}}, {"eV": 4.57, "spin": "both", "filling": 0.0, "largest_shares": {"H286": 0.07, "Al208": 0.05, "Al251": 0.04, "Al183": 0.04}}]}}, "ends_in_HSE06": {"start": [{"atom": "H286", "bonds_angstrom": {"Al208": 1.681, "Al183": 1.8}, "bond_angles_degrees": [132.0]}, {"atom": "Al208", "bonds_angstrom": {"H286": 1.681, "O264": 1.746, "O269": 1.796, "N14": 1.815}, "bond_angles_degrees": [104.5, 105.0, 106.9, 109.5, 111.1, 118.7]}, {"atom": "Al183", "bonds_angstrom": {"O216": 1.796, "H286": 1.8, "O270": 1.843, "N12": 1.907, "O184": 1.912}}, {"atom": "Al251", "bonds_angstrom": {"O198": 1.821, "O285": 1.827, "O250": 1.879, "O219": 1.946, "N11": 2.073}}, {"atom": "N11", "bonds_angstrom": {"Ga29": 1.975, "Ga26": 1.99, "Ga25": 1.992, "Al251": 2.073}, "bond_angles_degrees": [95.8, 104.1, 104.5, 107.4, 120.3, 122.3]}], "end": [{"atom": "H286", "bonds_angstrom": {"N11": 1.016}}, {"atom": "Al208", "bonds_angstrom": {"O264": 1.8, "N14": 1.872, "O269": 1.889, "Al183": 2.745}, "bond_angles_degrees": [97.7, 100.1, 100.3, 102.4, 108.4, 141.6]}, {"atom": "Al183", "bonds_angstrom": {"O216": 1.85, "O270": 1.93, "O184": 1.978, "N12": 1.984, "Al208": 2.745}}, {"atom": "Al251", "bonds_angstrom": {"O250": 1.738, "O285": 1.763, "O198": 1.786, "O219": 1.841}, "bond_angles_degrees": [87.3, 87.4, 99.9, 114.0, 123.2, 142.4]}, {"atom": "N11", "bonds_angstrom": {"H286": 1.016, "Ga29": 1.961, "Ga25": 1.967, "Ga26": 1.97}, "bond_angles_degrees": [97.1, 100.7, 113.1, 113.4, 114.9, 115.7]}]}, "near_atoms_in_HSE06_angstrom": {"start": {"H286": [0.33, 1.05, -0.95], "N11": [-0.26, -1.11, 0.95], "Al251": [-0.33, -1.68, -1.04], "Al208": [1.91, 1.41, -0.51], "Al183": [-1.22, 1.95, -0.75], "Ga26": [-1.57, 0.15, 1.74], "Ga29": [1.46, -0.59, 1.77], "N12": [-1.18, 2.0, 1.16], "N14": [1.92, 1.26, 1.3], "O198": [-2.13, -1.41, -1.07], "O285": [1.33, -2.45, -1.03], "O250": [-0.25, -1.06, -2.82], "O264": [3.02, 0.18, -1.06], "Ga25": [-0.76, -2.89, 1.69], "O184": [-1.26, 1.85, -2.66], "N13": [2.87, -1.78, 1.13], "O216": [-0.58, 3.6, -1.03], "O219": [-0.87, -3.54, -1.21], "O269": [2.26, 3.13, -0.89], "N41": [-1.58, 0.21, 3.7], "O237": [1.91, 0.98, -3.61], "Al179": [0.71, -4.1, -0.69], "Al202": [-2.63, -3.2, -1.07], "Al257": [-1.92, -1.58, -3.45], "Ga56": [-0.28, -1.08, 4.35], "N40": [-0.71, -2.85, 3.67]}, "top, those over 0.1 Å from the start": {"H286": [0.0, 0.0, 0.0], "N11": [-0.23, -0.98, 0.96], "Al251": [-0.33, -1.71, -1.21], "Al208": [1.74, 1.33, -0.5], "Al183": [-1.12, 1.83, -0.73], "Ga26": [-1.61, 0.22, 1.8], "O250": [-0.28, -1.09, -2.92]}, "end, those over 0.1 Å from the start": {"H286": [-0.24, -0.79, 0.39], "N11": [-0.27, -1.03, 1.37], "Al251": [-0.35, -1.9, -1.59], "Al208": [1.67, 1.35, -0.52], "Al183": [-1.03, 1.83, -0.73], "Ga26": [-1.65, 0.27, 1.91], "Ga29": [1.54, -0.52, 1.92], "O198": [-1.97, -1.42, -1.01], "O250": [-0.34, -1.09, -3.13], "O219": [-0.89, -3.65, -1.38], "N41": [-1.61, 0.25, 3.82], "Al257": [-2.02, -1.55, -3.69]}}, "run_times": ["r²SCAN relaxation in our DFT code (285 atoms): 55 s on 16 vCPUs (AMD EPYC).", "r²SCAN single point with a search for lower states in our DFT code, 4 runs (285 atoms): 111 to 826 s each on 16 vCPUs (AMD EPYC, Intel Xeon).", "sketches of the reaction's routes from a model of springs: 5 s on 2 vCPUs (AMD EPYC).", "searches for saddles and their ends with a learned potential, and not DFT (285 atoms): 34 s on one shared H100.", "r²SCAN single point in our DFT code, 4 runs (285 atoms): 39 to 172 s each on 16 vCPUs (AMD EPYC, Intel Xeon, Intel Xeon 6975P-C).", "r²SCAN relaxation of a reaction's end in our DFT code, 8 runs (285 atoms): 104 to 396 s each on 16 vCPUs (AMD EPYC, AMD EPYC 9755, Intel Xeon).", "r²SCAN elastic band in our DFT code (285 atoms): 958 s on 16 vCPUs (Intel Xeon).", "HSE06 relaxation in our DFT code (285 atoms): 322 s on 16 vCPUs (AMD EPYC).", "HSE06 single point with a search for lower states in our DFT code (285 atoms): 36 s on one H200.", "HSE06 relaxation of a reaction's end in our DFT code, 2 runs (285 atoms): 187 to 501 s each on 16 vCPUs (AMD EPYC, Intel Xeon).", "HSE06 elastic band in our DFT code (285 atoms): 5,098 s on 32 vCPUs (Intel Xeon).", "HSE06 single point with a search for lower states in our DFT code, 3 runs (285 atoms): 36 to 37 s each on one H100.", "HISS single point with a search for lower states in our DFT code, 3 runs (285 atoms): 49 to 52 s each on one H100.", "HISS single point with a search for lower states in our DFT code (285 atoms): 59 s on one H200.", "r²SCAN displacements of hydrogen in our DFT code, 3 runs (285 atoms): 223 to 510 s each on 16 vCPUs (Intel Xeon)."]}